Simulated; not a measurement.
{"material": "amorphous SiO₂/largely crystalline HfO₂ with an oxide layer of 75% Y and 25% Nb", "family": "dipole layers between amorphous silica and largely crystalline hafnia", "design": {"dopant": "Nb", "codopant": "Y", "share": 75}, "added_cations_1e14_per_cm2": {"Nb": 1.81, "Y": 5.44}, "method": "Learned potentials made this structure. NEP89 quenched the two films, and PET-MAD relaxed them, and then, with every mass set to 25 u, melted the middle of the stack at 5000 K, held it at 3200 K for 4.5 ps, cooled it to 1400 K in 9 ps and then to 100 K, and relaxed it. r²SCAN at 500 eV (PAW, Γ point, dipole correction) then relaxed it for up to 12 steps, towards 0.12 eV/Å. Atoms tagged 0 stayed where the potentials put them, and those tagged 2 moved as one body. The undoped stacks' and crystalline oxides' values were calculated beforehand in the DFT code, with the same PAW files. A threshold shift is the vacuum step of a blank, which is the same stack with a layer of HfO₂, less this stack's.", "check_against_measurements": "This method missed its check: for six elements, differences between mean shifts were 0.32 V off, where 0.25 was allowed and predicting no change gives 0.44. That supports a large change's direction, and not its size. The other quantities are unchecked. No measured shift was compared for Nb. Measured with Y alone, in other stacks: −0.14 V for 0.1 nm of its oxide, and −0.22 V for 0.7 nm (Zheng et al., IEEE Transactions on Electron Devices, 2022).", "limits": "There is no silicon channel, gate metal or fixed charge, and the layer was put at the interface by hand. The potentials have no explicit long-range electrostatics. PET-MAD's energies favour large dipoles more than r²SCAN's do, so it probably exaggerates differences between layers. The slab's free faces can set its gap. The melt's height is fixed by an assumed volume for each oxide, which the added thickness mostly repeats.", "note": "This is one small glass. Its step scatters from glass to glass by 0.6 to 1.2 V, depending on the layer, so only the mean of many is a prediction. A state's shares are as the DFT code divides it among the atoms, and another division would give other shares.", "zero_of_the_shifts": "The blank only adds HfO₂ to HfO₂, which should shift nothing, yet its vacuum step lies 0.26 ± 0.05 V from that of the stack with no layer, for an unknown cause. So the zero of these shifts is unsure by about that much, and those from the blank were mostly more negative than the measured ones.", "threshold_shift_of_all_cells_V": {"mean": -0.374, "standard_error": 0.071, "cells": 128, "mean_from_the_stack_with_no_layer": -0.109}, "r2SCAN": {"vacuum_step_hafnia_less_silica_eV": -1.927, "slab_gap_eV": 3.342, "highest_filled_state_shares": {"O": 0.94, "Si": 0.04, "Hf": 0.0, "Y": 0.02, "Nb": 0.0}, "lowest_empty_state_shares": {"O": 0.32, "Si": 0.01, "Hf": 0.05, "Y": 0.01, "Nb": 0.61}, "threshold_shift_V": 0.319, "largest_force_left_eV_per_angstrom": 0.112, "dopants": {"Nb": {"effective_coordination_number": 4.82, "oxygen_bond_angstrom": 1.939, "share_of_its_oxygens_on_Si": 0.09, "share_of_its_oxygens_on_Hf": 0.73}, "Y": {"effective_coordination_number": 4.76, "oxygen_bond_angstrom": 2.227, "share_of_its_oxygens_on_Si": 0.43, "share_of_its_oxygens_on_Hf": 0.5}}, "Si_O_Si_bridges": 43, "oxygens_on_one_Si": 10, "O_O_bonds": 0}, "structure_from_the_learned_potentials": {"cell_angstrom": [10.5, 10.5, 29.0], "elements": "O O O Si O Si O Si O O O Si Si O Si O Si O O Si O O O Si Si O O O Si Si O Si O Si O Si O Si O Si O O Si O Si O O O O Si O O O O O O O O O O Si O Si O Si O O O O O Si O Hf Hf O Hf O O O O O O Hf O Hf Hf O Hf O Hf O O O O O Hf Hf Hf O O Hf O Hf O O O O Hf Hf O O O Hf O O O Hf O O Hf O O O Hf O O O O O O Hf O Hf O O O Hf O O Hf O O Hf O Y O O O O Y O Y Y O O O Nb O O O Y O O Nb O Y", "tags": "1110100110100011111010010000001110010101011001001011010100111100100011102221121221221211112211121112121211212121221211222122212121112122121212211111111111111111111111", "positions_angstrom": [[2.645, 5.866, 9.913], [2.265, 2.553, 13.26], [4.747, 0.218, 9.774], [3.048, 6.274, 8.39], [5.939, 5.994, 9.899], [3.704, 4.766, 5.925], [3.866, 1.414, 7.436], [5.627, 9.742, 10.728], [3.889, 8.453, 14.017], [5.513, 8.206, 5.311], [6.586, 4.328, 12.026], [8.765, 9.824, 6.243], [5.03, 0.634, 8.252], [2.208, 0.648, 5.487], [4.75, 7.745, 12.839], [6.497, 0.022, 11.785], [5.674, 7.308, 8.95], [10.182, 10.194, 9.908], [8.293, 1.479, 9.815], [8.962, 6.721, 6.434], [4.134, 3.8, 11.909], [8.94, 5.704, 7.714], [10.147, 10.12, 5.399], [2.532, 6.28, 11.488], [7.987, 1.631, 8.23], [7.657, 6.452, 5.464], [0.04, 3.918, 8.871], [5.44, 9.821, 7.361], [5.764, 9.775, 5.754], [8.961, 4.293, 8.511], [4.041, 6.481, 12.149], [7.932, 7.075, 12.947], [1.053, 1.57, 8.669], [3.611, 1.467, 5.835], [2.461, 5.691, 5.322], [5.321, 3.918, 13.002], [8.666, 0.412, 7.433], [9.618, 9.774, 13.3], [1.766, 6.825, 7.569], [1.062, 10.461, 8.997], [6.324, 6.992, 7.508], [8.057, 4.411, 9.836], [2.548, 3.536, 12.025], [6.371, 1.542, 8.303], [6.106, 6.777, 5.902], [6.573, 3.992, 16.549], [8.414, 3.063, 7.581], [5.112, 5.533, 5.499], [2.206, 10.019, 9.991], [1.471, 6.856, 5.96], [6.283, 8.584, 9.767], [10.426, 2.161, 10.976], [4.819, 0.511, 5.159], [2.158, 3.151, 10.494], [8.879, 8.308, 6.839], [5.394, 2.45, 13.744], [3.632, 4.993, 7.546], [3.628, 3.132, 5.513], [1.844, 5.015, 12.317], [8.897, 8.36, 12.966], [9.456, 0.883, 10.741], [7.985, 6.453, 11.467], [1.202, 9.896, 5.905], [1.726, 8.403, 5.426], [7.089, 5.272, 10.797], [1.096, 9.805, 7.51], [4.09, 7.516, 8.589], [7.354, 10.024, 5.426], [1.474, 4.059, 15.966], [4.546, 8.902, 11.665], [0.805, 2.761, 9.729], [10.402, 6.494, 5.693], [4.196, 9.393, 23.407], [9.453, 9.388, 23.419], [5.343, 0.64, 23.841], [3.16, 9.419, 19.677], [1.93, 2.387, 18.063], [0.417, 2.388, 22.023], [4.312, 4.089, 20.055], [5.668, 5.892, 22.022], [5.339, 4.143, 23.836], [1.784, 7.652, 20.132], [4.192, 5.889, 23.407], [8.199, 2.388, 21.836], [5.87, 0.749, 18.508], [1.534, 0.64, 22.305], [8.375, 6.012, 14.09], [0.631, 7.665, 18.09], [8.269, 2.56, 14.771], [8.329, 5.918, 19.755], [0.42, 9.39, 22.024], [8.194, 5.892, 21.836], [1.837, 0.616, 20.134], [9.569, 0.596, 19.858], [6.226, 9.973, 15.145], [1.529, 7.639, 22.301], [5.751, 4.182, 18.609], [3.194, 2.395, 19.7], [7.074, 7.683, 20.197], [2.903, 0.645, 23.78], [4.459, 9.427, 15.736], [0.096, 7.634, 23.834], [3.027, 5.826, 19.709], [5.338, 7.64, 23.838], [1.521, 5.835, 18.274], [9.594, 9.502, 17.645], [8.157, 0.64, 23.798], [5.651, 7.597, 18.377], [4.193, 2.389, 23.409], [4.271, 7.704, 19.812], [2.942, 5.886, 21.818], [4.584, 9.612, 17.908], [1.53, 4.138, 22.302], [2.948, 9.401, 21.82], [7.844, 7.866, 16.007], [5.674, 9.393, 22.028], [8.68, 2.454, 19.788], [7.042, 5.994, 18.196], [2.899, 4.141, 23.776], [9.451, 2.386, 23.419], [0.414, 5.887, 22.019], [9.578, 4.304, 19.455], [8.153, 7.64, 23.793], [6.784, 4.14, 22.318], [0.096, 4.137, 23.837], [1.797, 4.064, 20.104], [2.946, 2.388, 21.818], [7.045, 9.311, 18.182], [2.9, 7.642, 23.77], [1.866, 9.257, 18.057], [8.417, 9.376, 19.705], [7.188, 2.557, 18.528], [9.448, 5.886, 23.418], [4.487, 5.762, 18.223], [8.153, 4.139, 23.792], [8.203, 9.398, 21.837], [0.673, 3.972, 17.848], [0.1, 0.637, 23.84], [4.361, 0.638, 19.914], [6.788, 0.641, 22.322], [0.288, 7.107, 16.255], [5.673, 2.39, 22.029], [6.783, 7.641, 22.319], [8.918, 10.271, 14.711], [0.622, 0.602, 18.28], [9.54, 7.556, 19.387], [7.053, 0.541, 20.155], [9.007, 0.413, 12.247], [5.08, 4.925, 14.244], [6.983, 0.973, 13.648], [9.397, 4.45, 16.596], [3.238, 2.652, 15.155], [10.478, 5.487, 15.007], [1.685, 7.581, 11.778], [4.688, 2.432, 18.104], [3.423, 0.6, 15.59], [8.112, 9.582, 16.342], [0.674, 9.839, 13.341], [9.727, 2.293, 17.83], [7.056, 4.282, 20.244], [6.513, 6.001, 15.508], [5.21, 7.559, 16.411], [7.415, 0.956, 16.792], [8.13, 2.885, 16.528], [6.314, 7.44, 13.282], [2.306, 9.547, 12.031]]}, "structure_after_r2SCAN": {"cell_angstrom": [10.5, 10.5, 29.0], "elements": "O O O Si O Si O Si O O O Si Si O Si O Si O O Si O O O Si Si O O O Si Si O Si O Si O Si O Si O Si O O Si O Si O O O O Si O O O O O O O O O O Si O Si O Si O O O O O Si O Hf Hf O Hf O O O O O O Hf O Hf Hf O Hf O Hf O O O O O Hf Hf Hf O O Hf O Hf O O O O Hf Hf O O O Hf O O O Hf O O Hf O O O Hf O O O O O O Hf O Hf O O O Hf O O Hf O O Hf O Y O O O O Y O Y Y O O O Nb O O O Y O O Nb O Y", "tags": "1110100110100011111010010000001110010101011001001011010100111100100011102221121221221211112211121112121211212121221211222122212121112122121212211111111111111111111111", "positions_angstrom": [[2.601, 5.849, 9.891], [2.357, 2.486, 13.189], [4.745, 0.21, 9.768], [3.048, 6.274, 8.39], [5.904, 5.989, 9.876], [3.704, 4.766, 5.925], [3.866, 1.414, 7.436], [5.662, 9.715, 10.659], [3.899, 8.404, 13.854], [5.513, 8.206, 5.311], [6.612, 4.384, 11.994], [8.765, 9.824, 6.243], [5.03, 0.634, 8.252], [2.208, 0.648, 5.487], [4.788, 7.677, 12.71], [6.512, -0.02, 11.734], [5.674, 7.309, 8.933], [10.204, 10.218, 9.858], [8.307, 1.516, 9.804], [8.962, 6.721, 6.434], [4.166, 3.792, 11.825], [8.94, 5.704, 7.714], [10.147, 10.12, 5.399], [2.515, 6.236, 11.464], [7.987, 1.631, 8.23], [7.657, 6.452, 5.464], [0.04, 3.918, 8.871], [5.44, 9.821, 7.361], [5.764, 9.775, 5.754], [8.961, 4.293, 8.511], [4.041, 6.417, 12.07], [8.005, 7.104, 12.753], [1.09, 1.578, 8.634], [3.611, 1.467, 5.835], [2.461, 5.691, 5.322], [5.336, 3.938, 12.928], [8.666, 0.412, 7.433], [9.67, 9.8, 13.134], [1.766, 6.825, 7.569], [1.091, 10.474, 8.973], [6.324, 6.992, 7.508], [8.034, 4.367, 9.814], [2.593, 3.484, 11.97], [6.371, 1.542, 8.303], [6.106, 6.777, 5.902], [6.722, 4.001, 16.219], [8.414, 3.063, 7.581], [5.112, 5.533, 5.499], [2.232, 10.013, 9.96], [1.471, 6.856, 5.96], [6.344, 8.588, 9.69], [10.477, 2.176, 10.937], [4.819, 0.511, 5.159], [2.207, 3.152, 10.431], [8.879, 8.308, 6.839], [5.438, 2.476, 13.67], [3.632, 4.993, 7.546], [3.628, 3.132, 5.513], [1.849, 4.956, 12.301], [8.931, 8.411, 12.772], [9.499, 0.918, 10.672], [8.027, 6.489, 11.276], [1.202, 9.896, 5.905], [1.726, 8.403, 5.426], [7.088, 5.282, 10.728], [1.096, 9.805, 7.51], [4.09, 7.516, 8.589], [7.354, 10.024, 5.426], [1.611, 4.159, 15.62], [4.59, 8.813, 11.531], [0.845, 2.773, 9.684], [10.402, 6.494, 5.693], [4.361, 9.43, 23.012], [9.618, 9.425, 23.024], [5.508, 0.677, 23.446], [3.303, 9.452, 19.295], [2.087, 2.436, 17.615], [0.582, 2.425, 21.627], [4.45, 4.1, 19.668], [5.833, 5.929, 21.627], [5.504, 4.18, 23.441], [1.922, 7.702, 19.744], [4.357, 5.926, 23.011], [8.364, 2.425, 21.441], [6.016, 0.805, 18.153], [1.699, 0.677, 21.909], [8.491, 6.024, 13.851], [0.769, 7.698, 17.687], [8.425, 2.617, 14.417], [8.48, 5.938, 19.361], [0.584, 9.427, 21.628], [8.359, 5.929, 21.44], [1.992, 0.656, 19.711], [9.76, 0.617, 19.474], [6.277, 9.937, 14.933], [1.694, 7.676, 21.905], [5.896, 4.21, 18.241], [3.328, 2.43, 19.29], [7.23, 7.708, 19.814], [3.068, 0.682, 23.384], [4.51, 9.4, 15.518], [0.261, 7.671, 23.439], [3.164, 5.863, 19.324], [5.503, 7.677, 23.442], [1.663, 5.875, 17.903], [9.715, 9.526, 17.323], [8.322, 0.677, 23.402], [5.794, 7.62, 18.088], [4.358, 2.426, 23.014], [4.403, 7.722, 19.499], [3.107, 5.924, 21.422], [4.729, 9.609, 17.646], [1.695, 4.175, 21.906], [3.113, 9.438, 21.424], [7.967, 7.877, 15.693], [5.839, 9.43, 21.632], [8.846, 2.451, 19.402], [7.185, 6.018, 17.808], [3.064, 4.178, 23.38], [9.616, 2.423, 23.023], [0.579, 5.924, 21.623], [9.71, 4.33, 19.066], [8.318, 7.678, 23.397], [6.949, 4.178, 21.923], [0.261, 4.174, 23.441], [1.935, 4.085, 19.715], [3.111, 2.425, 21.423], [7.167, 9.375, 17.869], [3.065, 7.679, 23.374], [2.03, 9.269, 17.652], [8.603, 9.41, 19.33], [7.329, 2.583, 18.182], [9.613, 5.923, 23.022], [4.635, 5.801, 17.886], [8.318, 4.176, 23.397], [8.368, 9.435, 21.441], [0.796, 4.029, 17.451], [0.265, 0.674, 23.444], [4.522, 0.712, 19.55], [6.953, 0.678, 21.926], [0.449, 7.147, 15.863], [5.838, 2.427, 21.633], [6.948, 7.678, 21.924], [9.013, 10.334, 14.531], [0.79, 0.625, 17.834], [9.683, 7.564, 18.998], [7.241, 0.6, 19.777], [9.019, 0.447, 12.146], [5.073, 4.948, 14.155], [7.033, 1.014, 13.525], [9.564, 4.49, 16.224], [3.368, 2.645, 15.094], [10.68, 5.536, 14.566], [1.663, 7.521, 11.81], [4.818, 2.472, 17.676], [3.469, 0.563, 15.419], [8.166, 9.587, 16.069], [0.721, 9.859, 13.203], [9.869, 2.309, 17.451], [7.19, 4.336, 19.859], [6.645, 6.021, 15.269], [5.333, 7.576, 16.139], [7.491, 1.024, 16.399], [8.292, 2.935, 16.166], [6.368, 7.4, 13.118], [2.379, 9.496, 11.976]]}, "run_times": ["melt and quench of 2 cells with the learned potential PET-MAD, 64 runs (166 atoms): 2,129 to 5,341 s each on 4 vCPUs (AMD EPYC, Intel Xeon).", "r²SCAN relaxation, 128 runs (166 atoms): 112 to 781 s each on 16 vCPUs (AMD EPYC, Intel Xeon).", "HSE06 single point, 4 runs (166 atoms): 390 to 720 s each on 16 vCPUs (AMD EPYC, Intel Xeon)."]}